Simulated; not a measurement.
{"formula": "Fr2TiF5", "space_group": "Pmmm", "property": "relaxed structure and formation energy", "method": {"name": "r²SCAN+U (U = 1.4 eV on Ti)", "program": "dft", "known_error": "On oxides and halides with a U in our tests, it missed measured formation enthalpies by 0.03 eV per atom and volumes by 1% on average."}, "notes": ["A learned potential took the relaxation's first steps, and DFT finished it. No distortion of lower symmetry was looked for, except any that an order of spins or orbitals brings, so the crystal may be unstable against one.", "The values with spin–orbit coupling rest on a further run, with no atom moved and the spins started along c. All the others leave it out.", "The hull is built from a list of measured and predicted phases of these elements, in the same method. Most of those were relaxed by a learned potential and then loosely by DFT, which in a few left the potential's cell as it was.", "The energies of the metals with a U, and of O₂, F₂ and Cl₂, each have a shift that is fitted to measured formation enthalpies.", "In our tests on fluorides of Cr and Co, the method favoured the metal's higher valence by about 0.2 eV per metal atom, which bears on the energy above the hull.", "A label such as Fr1 counts that element's sites, in the structure's order.", "The formation energy is relative to bcc Fr (a calculated form, as the solid has never been made), Ti's fitted energy and F₂'s fitted energy.", "Nearly all the compounds of Fr from which the hull is built are copies of like elements' compounds, so a missing competing phase is likelier than usual.", "Francium has no stable isotope, so this crystal is radioactive.", "Its gap is called direct or indirect in the zone of the magnetic cell, which is twice as large as the crystal's primitive cell and folds its bands.", "In our tests on five chlorides and bromides, the gap in r²SCAN with a U was up to 1.5 eV too narrow. We have tested no fluoride, whose gap may be several eV too narrow.", "r²SCAN+U can choose the wrong magnetic order, or give one to a crystal that really has none.", "A U can give moments to a compound with one d electron that really has none, as it does the metal SrVO₃, and VO₂, whose ions really pair.", "With a U, an order of the d orbitals can distort a crystal far more than it really does."], "caution": "Some of these results are doubtful; see the notes after them.", "values": {"formation_energy_eV_per_atom": -3.378, "energy_above_hull_meV_per_atom": 0, "band_gap_eV": 2.04, "gap_is_direct": true, "least_direct_gap_eV": 2.04, "density_g_per_cm3": 5.16, "volume_Å3_per_atom": 23.67, "magnetic_order": "antiferromagnetic", "kind_of_order_is_decided_in_this_method": true, "net_moment_μB_per_formula_unit": 0.0, "formation_energy_with_spin_orbit_eV_per_atom": -3.377, "band_gap_with_spin_orbit_eV": 2.04, "dimensions_of_bonding": 3, "is_polar": false, "nearest_neighbours_Å": {"Ti–F": 1.95, "Fr–F": 3.19}, "neighbours": {"Fr1": "10 F (8 at 3.19 and 2 at 3.43 Å)", "Fr2": "10 F (8 at 3.20 and 2 at 3.35 Å)", "Ti": "6 F (4 at 1.95 and 2 at 2.06 Å) [TiF₆ octahedron]", "F1": "2 Ti at 2.06 Å (180° apart) and 4 Fr (2 at 3.35 and 2 at 3.43 Å)", "F2": "1 Ti at 1.95 Å and 4 Fr (2 at 3.19 and 2 at 3.20 Å)"}, "shortest_distances_of_other_pairs_Å": {"Fr–Ti": 3.93}, "lowest_mixture_of_other_formulas": [{"formula": "Fr3TiF6", "space_group": "Immm", "share_of_atoms": 0.625, "formation_energy_eV_per_atom": -3.268, "structure_is_by_analogy": true}, {"formula": "FrTiF4", "space_group": "P4/nmm", "share_of_atoms": 0.375, "formation_energy_eV_per_atom": -3.524, "structure_is_by_analogy": true}], "energy_above_that_mixture_meV_per_atom": -13}, "structure": {"cell": {"a": 4.125, "b": 6.693, "c": 6.857}, "sites": [["Fr", "1a", 0, 0, 0], ["Fr", "1g", 0, 0.5, 0.5], ["Ti", "1d", 0.5, 0, 0.5], ["F", "1c", 0, 0, 0.5], ["F", "4v", 0.5, 0.2019, 0.294]], "relaxed_in": "r²SCAN+U (U = 1.4 eV on Ti)", "before_relaxation": {"source": "a guess, made by putting other elements into another crystal's structure, with its cell estimated from like compounds, by learned potentials and a fit to DFT's volumes", "space_group": "P4/mmm", "cell": {"a": 6.759, "c": 4.081}, "sites": [["Fr", "2e", 0, 0.5, 0.5], ["Ti", "1a", 0, 0, 0], ["F", "1b", 0, 0, 0.5], ["F", "4j", 0.2071, 0.2071, 0]]}}, "notes_on_the_results": {"notes": ["The crystal's relaxation began in space group P4/mmm with 8 atoms in the primitive cell, and didn't keep that symmetry.", "Through its 6 F, Ti shares corners with 2 Ti (Ti–F–Ti 180°). That count leaves out Fr.", "No other structure of this formula was found to lie lower.", "Occupations of the d shells' natural orbitals, out of 1 for each spin, with U = 1.4 eV on Ti: Ti, majority 0.99, 0.20, 0.16, 0.11, 0.10 and minority 0.19, 0.15, 0.10, 0.09, 0.07.", "The electrons with a U may settle in several states, and this is the lowest that a search found in this cell. The orbitals with a U have less symmetry than the starting structure, and the atoms were free to follow."]}, "run_times": {"relaxation_and_ground_state": ["The learned potential PET-MAD, first guess at the structure, which DFT may not use (8 atoms): 13 s on 4 vCPUs (Intel Xeon).", "r²SCAN+U single point, 20 runs: from 5 s (8 atoms, 45 k-points, light settings) to 32 s (8 atoms, 48 k-points, spin-polarised) on 4 vCPUs, summing to 4.2 min.", "r²SCAN+U search for the lowest filling of the orbitals, 3 runs (spin-polarised, light settings): from 7 s (16 atoms, 2×2×2 k-mesh) to 48 s (8 atoms, 16 k-points) on 4 vCPUs, summing to 80 s.", "r²SCAN+U relaxation, 3 runs (8 atoms, spin-polarised): from 26 s (54 k-points, 4 steps) to 2.1 min (48 k-points, 6 steps) on 4 vCPUs, summing to 3.0 min.", "r²SCAN+U relaxation, 2 runs (spin-polarised): 62 s (8 atoms, 192 k-points, 2 steps) and 1.8 min (16 atoms, 96 k-points, 4 steps) on 16 vCPUs (Intel Xeon).", "r²SCAN+U single point with band energies, 2 runs (16 atoms, 96 k-points, spin-polarised): 20 s (bands at 44 k-points) and 29 s (bands at 60 k-points) on 16 vCPUs.", "r²SCAN+U single point with band energies (16 atoms, 16 k-points, bands at 12 k-points, spin-polarised): 25 s on 4 vCPUs (AMD EPYC).", "r²SCAN+U+SOC single point with band energies (16 atoms, 16 k-points, bands at 12 k-points): 1.9 min on 16 vCPUs (Intel Xeon).", "Together these used 2.1 vCPU-hours."]}}